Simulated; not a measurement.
{"formula": "Pb4Pt2Sb2O13", "space_group": "Imm2", "property": "electric field gradients and quadrupole couplings", "method": {"name": "r²SCAN", "program": "dft", "known_error": "In our tests on 74 crystals, 83 quadrupole couplings of various elements lay typically 10% from the measured ones, and within 25% four times in five, though small ones can be far off."}, "notes": ["The gradients are for atoms at rest. Vzz is the tensor's principal value of largest size. A coupling is the size of eQVzz/h, for the isotope's tabulated quadrupole moment Q (Stone, IAEA, INDC(NDS)-0833, 2021). A site's number counts its element's sites in the structure's order.", "Spin–orbit coupling is left out, which can move the gradients at and beside Pb, Pt and Sb. In our tests it moved some heavy elements' by next to nothing, and Bi's in Bi₂Se₃ by over half.", "We haven't compared a gradient at Pb1 and Pb2 with measurement, so the known error doesn't cover it.", "The remaining notes are on the crystal's structure and ground state.", "With spin–orbit coupling a gap in r²SCAN is usually too narrow, so it needn't be nearer the real one than the gap without."], "caution": "Some of these results are doubtful; see the notes after them.", "structure": {"cell": {"a": 7.415, "b": 7.461, "c": 10.4}, "sites": [["Pb", "4c", 0.2531, 0, 0], ["Pb", "4d", 0, 0.254, 0.257], ["Pt", "4c", 0.2517, 0, 0.5009], ["Sb", "4d", 0, 0.2505, 0.7508], ["O", "2a", 0, 0, 0.1266], ["O", "2a", 0, 0, 0.4198], ["O", "2a", 0, 0, 0.8216], ["O", "2b", 0, 0.5, 0.0798], ["O", "2b", 0, 0.5, 0.6822], ["O", "8e", 0.1947, 0.3013, 0.8765], ["O", "8e", 0.1988, 0.2021, 0.6265]], "relaxed_in": "r²SCAN", "starting_structure": "a guess, made by putting other elements into another crystal's structure, and relaxing or resizing it with learned potentials"}, "values": {"sites": {"Pb1": {"Vzz_1e21_V_per_m2": -21.8, "asymmetry": 0.58}, "Pb2": {"Vzz_1e21_V_per_m2": 14.9, "asymmetry": 0.63}, "Pt": {"Vzz_1e21_V_per_m2": null}, "Sb": {"Vzz_1e21_V_per_m2": 5.98, "asymmetry": 0.25, "Vzz_axis": "towards a neighbouring O", "isotope": "121Sb", "quadrupole_coupling_size_MHz": 78.5, "highest_NQR_line_MHz": 23.3}, "O1": {"Vzz_1e21_V_per_m2": 0.44, "asymmetry": 0.29, "isotope": "17O", "quadrupole_coupling_size_MHz": 0.272, "highest_NQR_line_MHz": 0.08}, "O2": {"Vzz_1e21_V_per_m2": -11.9, "asymmetry": 1.0, "isotope": "17O", "quadrupole_coupling_size_MHz": 7.39, "highest_NQR_line_MHz": 1.95}, "O3": {"Vzz_1e21_V_per_m2": 9.8, "asymmetry": 0.55, "isotope": "17O", "quadrupole_coupling_size_MHz": 6.07, "highest_NQR_line_MHz": 1.73}, "O4": {"Vzz_1e21_V_per_m2": 13.3, "asymmetry": 1.0, "isotope": "17O", "quadrupole_coupling_size_MHz": 8.25, "highest_NQR_line_MHz": 2.18}, "O5": {"Vzz_1e21_V_per_m2": 10.0, "asymmetry": 0.37, "isotope": "17O", "quadrupole_coupling_size_MHz": 6.22, "highest_NQR_line_MHz": 1.82}, "O6": {"Vzz_1e21_V_per_m2": 12.2, "asymmetry": 0.6, "isotope": "17O", "quadrupole_coupling_size_MHz": 7.55, "highest_NQR_line_MHz": 2.13}, "O7": {"Vzz_1e21_V_per_m2": 11.4, "asymmetry": 0.77, "isotope": "17O", "quadrupole_coupling_size_MHz": 7.07, "highest_NQR_line_MHz": 1.94}}}, "ground_state": {"method": "r²SCAN", "program": "dft", "energy_above_hull_meV_per_atom": 0, "magnetic_order": "none"}, "notes_on_the_results": {"notes": ["In 10²¹ V/m², Vzz comes out as +11.7 (asymmetry 0.74) at Pt. That isn't given as a value, since it's what is left of large parts that cancel, on which our codes have disagreed.", "By Löwdin's projections, Sb's p orbital along the axis of Vzz holds 0.58 electrons, and the two across it 0.59 each on average. These counts move charge from anions to cations, so they compare only between sites with like neighbours, and to about 0.03 electron. In our tests an imbalance of under 0.2 electron followed the gradient poorly.", "Where the asymmetry is near 1, Vzz's sign and axis say little.", "The remaining notes are on the crystal's structure and ground state.", "In our tests on compounds of Rh, Ir, Pd, Pt or Au with oxygen or a halogen, so narrow a gap in r²SCAN was typically 45 to 65% narrower than HSE06's, which may itself be too wide."]}, "run_times": {"this_property": ["r²SCAN single point with electric field gradients (21 atoms, 5×5×5 k-mesh): 43 s on 4 vCPUs (Intel Xeon).", "r²SCAN single point (21 atoms, 5×5×5 k-mesh): 44 s on 4 vCPUs (Intel Xeon).", "Together these used 5.8 vCPU-minutes."]}}